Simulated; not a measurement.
{"formula": "LiHf(CO3)(PO4)", "space_group": "Pmn2_1", "property": "orbital make-up of the electronic states", "method": {"name": "r²SCAN, with Löwdin's projections of the states", "program": "our DFT code", "known_error": "In our tests on 61 crystals, our DFT code and VASP agreed within 0.05 eV on a centre and 1 point on a share nine times in ten, but another choice of orbitals often changes a share by 10 to 60% of itself, and typically moves a centre by 0.1 eV, or by 0.3 for an early metal's d and 0.7 for a metal's p."}, "notes": ["Our DFT code projects the states on free atoms' orbitals, made orthogonal by Löwdin's method, and our own script averages over energy, so counts and shares are approximate.", "A shell's centre is the mean energy of the middle 80% of its filled states, over all its element's atoms, and its marks are the means around their 10% and 90% points. Its count includes its share of the bonds, so a formally empty shell has one too.", "What a shell has below the lowest energy that is counted, as in the 2s bands of N, O and F, is left out, so its count can be short.", "Energies are from the valence-band top, and states are counted down to −12 eV. A shell may have gaps between its marks, so its centre is a mean and needn't be a level. Weight in a distant band can pull a mark far out, and the centre too.", "The shares of the highest filled and the lowest empty state are means over any states that are degenerate with them. Those within 0.3 eV can differ, since a flatter band nearby can outweigh that state.", "The rest of the states lies in shells that aren't named, such as most elements' outer s, or in no orbital, as between the atoms. Most metals' empty p shells aren't projected on, so their neighbours' counts and shares take in part of that weight.", "These states are calculated without spin–orbit coupling, which would split Hf 5d.", "The remaining notes are on the crystal's structure and ground state.", "The gap in r²SCAN is typically 20 to 30% too narrow, by our tests."], "values": {"filled_shells": {"Hf 5d": {"electrons_per_atom": 1.7, "centre_eV": -4.01, "lower_mark_eV": -7.3, "upper_mark_eV": -1.3}, "C 2p": {"electrons_per_atom": 1.4, "centre_eV": -5.49, "lower_mark_eV": -6.2, "upper_mark_eV": -4.6}, "P 3p": {"electrons_per_atom": 1.0, "centre_eV": -5.37, "lower_mark_eV": -6.4, "upper_mark_eV": -2.6}, "O 2p": {"electrons_per_atom": 4.9, "centre_eV": -2.91, "lower_mark_eV": -6.6, "upper_mark_eV": -0.6}}, "shares_within_0.3_eV_of_the_valence_band_top_percent": {"O 2p": 96, "Hf 5d": 2, "the rest": 2}, "shares_within_0.3_eV_of_the_conduction_band_bottom_percent": {"Hf 5d": 72, "O 2p": 10, "P 3p": 5, "C 2p": 4, "the rest": 8}, "shares_of_the_highest_filled_state_percent": {"O 2p": 97, "Hf 5d": 1, "the rest": 1}, "shares_of_the_lowest_empty_state_percent": {"Hf 5d": 72, "P 3p": 10, "O 2p": 7, "C 2p": 1, "the rest": 9}}, "structure": {"cell": {"a": 5.62, "b": 9.844, "c": 6.587}, "sites": [["Li", "2a", 0, 0.0948, 0], ["Hf", "2a", 0, 0.6539, 0.4175], ["C", "2a", 0, 0.9121, 0.3491], ["P", "2a", 0, 0.5629, 0.9164], ["O", "2a", 0, 0.0232, 0.2647], ["O", "2a", 0, 0.6515, 0.1051], ["O", "2a", 0, 0.6528, 0.7277], ["O", "4b", 0.1944, 0.843, 0.3963], ["O", "4b", 0.2197, 0.4704, 0.9156]], "relaxed_in": "r²SCAN", "starting_structure": "a calculated one from the Alexandria database"}, "ground_state": {"method": "r²SCAN", "program": "our DFT code", "energy_above_hull_meV_per_atom": 56, "magnetic_order": "none"}, "run_times": {"this_property": ["Our DFT code, r²SCAN single point with density of states (22 atoms, 60 k-points, 540-point k-mesh for the density of states): 84 s on 16 vCPUs (Intel Xeon)."]}}